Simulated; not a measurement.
{"series": "Permittivity and gap: perovskite ATiO₃, as a (110) film at 0% biaxial strain", "what_changes": "A", "about": "These values are gathered from the members' own records, and the series may have further members that aren't given here. A pair of members is compared in the methods that have both. The methods disagree on it if two put it in opposite orders, each by more than any stated margin, and it's otherwise too close to tell if one is within that margin. Signs are counted likewise. A percentage is null where the mean size is within the margin. Agreement between methods doesn't show that they're right.", "quantities": [{"quantity": "1000 over the static permittivity normal to the film", "methods_and_checks": [{"for": ["Ba", "Pb"], "about": "DFT in VASP at 0 K, in small ordered cells, from structures that the learned potential PET-MAD proposed. Each functional has its own relaxations. A ferroelectric cell's permittivity is that of one frozen domain. So a dopant or strain that makes it more polar can lower it here, and yet raise it at room temperature, by bringing the Curie point nearer. No such permittivity has a check against measurements. Of the checks against measurements that bear on such cells, r²SCAN+rVV10 passed 2 and missed 3, as the members' records say."}, {"for": ["Ca"], "about": "DFT in VASP at 0 K, in small ordered cells, from structures that the learned potential PET-MAD proposed. Each functional has its own relaxations. A ferroelectric cell's permittivity is that of one frozen domain. So a dopant or strain that makes it more polar can lower it here, and yet raise it at room temperature, by bringing the Curie point nearer. No such permittivity has a check against measurements. Of the checks against measurements that bear on such cells, r²SCAN+rVV10 passed 2 and missed 3, as the members' records say. Undoped CaTiO₃'s permittivity in r²SCAN+rVV10 is about 290 to 590 along its axes, against a measured 170 at room temperature (quoted by Železný and others)."}, {"for": ["Sr"], "about": "DFT in VASP at 0 K, in small ordered cells, from structures that the learned potential PET-MAD proposed. Each functional has its own relaxations. A ferroelectric cell's permittivity is that of one frozen domain. So a dopant or strain that makes it more polar can lower it here, and yet raise it at room temperature, by bringing the Curie point nearer. No such permittivity has a check against measurements. Of the checks against measurements that bear on such cells, r²SCAN+rVV10 passed 2 and missed 3, as the members' records say. Undoped SrTiO₃ is slightly ferroelectric here in r²SCAN+rVV10 and PBEsol, but not in the LDA, so a change that undoes this can raise its permittivity. The real crystal isn't polar even when cold, because of its ions' quantum motion, which is left out here."}], "agreement": {"margin": 0.4, "all methods": {"on_each_pair's_order": {"agree": 5, "disagree": 1}}}}, {"quantity": "1000 over the mean static permittivity"}, {"quantity": "the permittivity between fields of ±1 MV/cm normal to the film", "methods_and_checks": ["DFT in VASP at 0 K, in small ordered cells, from structures that the learned potential PET-MAD proposed. Each functional has its own relaxations. Of the checks against measurements that bear on such cells, r²SCAN+rVV10 passed none and missed 1, as the members' records say."], "agreement": {"margin": 7.1, "all methods": {"on_each_pair's_order": {"agree": 2, "disagree": 3, "too_close_to_tell": 1}}}}, {"quantity": "the gap, in eV", "methods_and_checks": ["DFT in VASP at 0 K, in small ordered cells, from structures that the learned potential PET-MAD proposed. Each functional has its own relaxations, but for the hybrids and any G₀W₀, which are on the r²SCAN+rVV10 structures. Of the checks against measurements that bear on such cells, HSE06 passed 1 and missed none, as the members' records say."], "agreement": {"margin": 0.02, "all methods": {"on_each_pair's_order": {"agree": 5, "disagree": 1}}, "HSE06 against r²SCAN+rVV10": {"on_each_pair's_order": {"agree": 6, "disagree": 0}, "mean_difference": 1.07, "mean_absolute_difference_as_percent_of_the_mean_size": 42.6}, "dielectric-dependent hybrid against r²SCAN+rVV10": {"on_each_pair's_order": {"agree": 5, "disagree": 1}, "mean_difference": 0.985, "mean_absolute_difference_as_percent_of_the_mean_size": 39.4}}}]}